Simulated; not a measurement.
{"formula": "Y6CuSb2", "space_group": "P-62m", "property": "magnetic ground state among collinear orders", "method": {"name": "r²SCAN+rVV10", "program": "dft", "known_error": "On metals with no moment on V to Ni or in an f shell in our tests, it told rightly whether a magnet has a net moment or is an antiferromagnet in 4 of 7, gave moments to 7 of 18 that have no magnetic order, and made weak magnets' moments several times too large. Its competing phases and elements may have used any of our builds. Put on one zero, their energies agreed within 0.13 meV per atom in nine of ten, but about one magnetic run in fifty ended in another state."}, "notes": ["The moments are spins alone, and a site's is that within a sphere whose radius is about 0.4 of its atom's shortest bond.", "A label such as Y1 counts that element's sites, in the structure's order.", "The values with spin–orbit coupling rest on a further run, with no atom moved and the spins started along c. All the others leave it out.", "The polarisation is averaged over about 0.1 eV.", "r²SCAN+rVV10 can give a metal moments that are too large, or that the real one lacks, and can choose the wrong order."], "caution": "Some of these results are doubtful; see the notes after them.", "values": {"magnetic_order": "ferromagnetic", "kind_of_order_is_decided_in_this_method": true, "net_moment_μB_per_formula_unit": 5.27, "magnetisation_T": 0.25, "site_moments_μB": {"Y1": 0.43, "Y2": 0.29, "Cu": 0.07}, "spin_polarisation_at_fermi_level_percent": 32, "with_spin_orbit": {"sizes_of_spin_moments_μB": {"Y": {"from": 0.29, "to": 0.42}}, "net_spin_moment_μB_per_formula_unit": 5.31}, "without_it_on_the_same_k_points": {"sizes_of_spin_moments_μB": {"Y": {"from": 0.29, "to": 0.42}}, "net_spin_moment_μB_per_formula_unit": 5.32}, "list_of_orders": [{"order": "parallel spins", "energy_meV_per_magnetic_atom": 0}, {"order": "parallel spins (0.4 μB on only half of the Y)", "energy_meV_per_magnetic_atom": 15.2}, {"order": "spins opposed in 1/3 of the Y1–Y1 pairs at 4.33 Å and all of the Y1–Y2 pairs at 5.75 Å (0.2 to 0.4 μB on only 2/3 of the Y)", "energy_meV_per_magnetic_atom": 17.5}]}, "structure": {"cell": {"a": 8.262, "c": 4.138}, "sites": [["Y", "3f", 0.4084, 0, 0], ["Y", "3g", 0.7591, 0, 0.5], ["Cu", "1a", 0, 0, 0], ["Sb", "2d", "1/3", "2/3", 0.5]], "relaxed_in": "r²SCAN+rVV10", "starting_structure": "a calculated one from the Alexandria database"}, "ground_state": {"method": "r²SCAN+rVV10", "program": "dft", "energy_above_hull_meV_per_atom": 0}, "notes_on_the_results": {"notes": ["By their coarse meshes of k-points, the list's energies can be several meV off.", "This is the lowest state found from 11 collinear starts. The list's distances and energies, per Y, are from rougher runs with fewer k-points, on the structure relaxed from parallel spins. With the two compared states relaxed and with the full k-points, the best other state (spins opposed in none of the Y1–Y1 pairs at 4.33 Å and all of Y1–Y2 at 5.75 Å) lies 14.4 meV per Y higher. The list leaves out further states, from +19.5 up."]}}